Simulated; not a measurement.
{"formula": "Sr3Ag3Au8", "space_group": "Immm", "property": "Bader charges", "method": {"name": "r²SCAN, with Bader's analysis of the density", "program": "our DFT code", "known_error": "In our tests on over 100 crystals, our DFT code's and VASP's mean charges of an element differed by 0.01 e in the median, and by about 0.3 e at most, in perchlorates, where our DFT code's match a calculation with all the electrons."}, "notes": ["A Bader charge is not an oxidation state: in a salt it's usually smaller, and in an alloy it also counts how the atoms share the space.", "Our own script averages the atoms' charges, and gives any maximum of the density on a bond between two like atoms of a non-metal or metalloid to those atoms.", "Electrons between the atoms, as in an electride, count as an atom's unless the density has a maximum there.", "The values leave out spin–orbit coupling."], "values": {"mean_charges_e": {"Sr": 1.48, "Ag": 0.01, "Au": -0.56}, "mean_basin_volumes_Å3": {"Sr": 18.5, "Ag": 19.4, "Au": 25.0}}, "structure": {"cell": {"a": 4.625, "b": 9.772, "c": 13.881}, "sites": [["Sr", "2a", 0, 0, 0], ["Sr", "4i", 0, 0, 0.2942], ["Ag", "2d", 0.5, 0, 0.5], ["Ag", "4h", 0, 0.1824, 0.5], ["Au", "8l", 0, 0.2835, 0.1268], ["Au", "8l", 0, 0.3609, 0.337]], "relaxed_in": "r²SCAN", "starting_structure": "a calculated one from the Alexandria database"}, "ground_state": {"method": "r²SCAN", "program": "our DFT code", "energy_above_hull_meV_per_atom": 21, "magnetic_order": "none"}, "run_times": {"this_property": ["Our DFT code, r²SCAN single point with Bader charges (14 atoms, 288 k-points): 10 s on 16 vCPUs (AMD EPYC)."]}}